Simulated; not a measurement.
{"formula": "Pb2HgF6", "space_group": "Immm", "property": "refractive index and optical absorption", "method": {"name": "r²SCAN by independent particles, moved to HSE06's gap, without excitons, local fields, phonons or spin–orbit coupling", "program": "dft", "known_error": "In our tests on 54 crystals with direct gaps over 1.2 eV, it missed the refractive index measured below the gap by 3% on average, while Abbe numbers were about a quarter too high, and absorption near the edge was often only half the measured."}, "notes": ["If p, d or f levels of Pb and Hg form a band edge, spin–orbit coupling mixes them, which can brighten a weak or forbidden transition, though not one that parity forbids, and can shrink the spread between polarisations.", "The onsets rest on HSE06's gap, which is too narrow in such halides, and leave out excitons, which lower a real edge and so take back part of that error. In our tests on five, that gap lay from 1.5 eV under the measured edge of absorption to 0.3 above it.", "In our tests on five halides of Tl or Pb, HSE06's gap with the coupling was 0.4 to 1.0 eV narrower than the measured one.", "Coordinates of k are in the reciprocal axes of the conventional cell.", "The remaining notes are on the crystal's structure and ground state.", "Without spin–orbit coupling, the gap in r²SCAN of a halide of Tl or Pb is typically about 10% too narrow."], "caution": "Some of these results are doubtful; see the notes after them.", "structure": {"cell": {"a": 4.129, "b": 5.779, "c": 12.221}, "sites": [["Pb", "4i", 0, 0, 0.3372], ["Hg", "2a", 0, 0, 0], ["F", "4h", 0, 0.2595, 0.5], ["F", "8l", 0, 0.2432, 0.1577]], "relaxed_in": "r²SCAN", "starting_structure": "a calculated one from the Alexandria database"}, "values": {"refractive_index_at_long_wavelengths": 1.8, "electronic_permittivity": 3.25, "refractive_index_at_589_nm": 1.84, "refractive_index_at_589_nm_by_polarisation": {"along a": 1.83, "along b": 1.84, "along c": 1.85}, "birefringence_at_long_wavelengths": 0.018, "birefringence_at_589_nm": 0.022, "abbe_number": 31, "onset_of_direct_absorption_at_1_per_μm_eV": 4.45, "onset_above_band_gap_eV": 0.27, "onset_of_direct_absorption_at_10_per_μm_eV": 4.77, "direct_absorption_at_589_nm_per_μm": 0, "efficiency_of_an_ideal_solar_cell_0.5_μm_thick_by_direct_absorption_percent": 0.0}, "ground_state": {"method": "r²SCAN", "program": "dft", "energy_above_hull_meV_per_atom": 0, "magnetic_order": "none"}, "notes_on_the_results": {"notes": ["Every transition is moved up by 1.05 eV, which makes the least direct gap 4.43 eV, as in HSE06. The band gap in HSE06 is 4.17 eV, and without phonons nothing is absorbed between the two.", "The transition across r²SCAN's least direct gap, at a point near k = (0, 0.52, 0), is weak: its Kane energy 2|p|²/m is 0.28 eV, as a mean over polarisations (0.00 along a, 0.00 along b and 0.85 along c). The first transition at that point whose mean Kane energy is 1 eV or more lies 0.53 eV higher.", "Some polarisation reaches 1 per μm at 4.43 eV, and at 4.79 eV all of them do, a spread of 0.36 eV. By axis, it is first reached at 4.79 eV along a, 4.49 eV along b and 4.43 eV along c.", "Up to 11 eV, the mean ε₂, smoothed by 0.1 eV, has 5 peaks, of which the lowest in energy and the most prominent are 1.9 at 5.3 eV, 4.4 at 7.2 eV, 4.3 at 9.5 eV and 2.7 at 10.5 eV.", "Spin–orbit coupling, which is left out, narrows the least direct gap by 0.08 eV, and may move the onsets by as much."]}, "run_times": {"this_property": ["HSE06 single point with band energies (9 atoms, 48 k-points, bands at 6 k-points): 8 s on 16 vCPUs (AMD EPYC).", "r²SCAN single point with independent-particle optics (9 atoms, 128 k-points, 76 bands, k·p interpolation between the k-points): 39 s on 4 vCPUs (Intel Xeon).", "r²SCAN single point with independent-particle optics (9 atoms, 128 k-points, 1 k-point for the optics, 16 empty bands): 11 s on 4 vCPUs (Intel Xeon).", "Together these used 5.5 vCPU-minutes."]}}